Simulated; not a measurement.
{"film": "amorphous InGaZnO₄ (cooled at 270 K/ps)", "defect": "one added H", "method": "Plane-wave PAW DFT in VASP 6.6.1, with the potentials In_d, Ga_d_GW, Zn, O and H, at 450 eV, in a periodic amorphous cell of about 72 metal atoms, made self-consistent at the one k-point (¼, ¼, ¼). Each run begins with a rough one in PBEsol, which in a charged cell gives a BRMIX warning, as it starts from neutral atoms. Every run is a single point at a structure that r²SCAN relaxed in our DFT code, in a cell that a learned potential had quenched. A defect's structure is a minimum from a search about one site. It needn't be the lowest there, nor its charge the stable one. The cell has one defect for about 100 O, and a uniform background cancels any charge. Its O are matched to the perfect film's by the least movement, which also names any vacant site, and a distance from the defect is from the nearest of that site and its H. The O K edge is the absorption of X-rays by one O's 1s electron, in the dipole approximation, as the mean of three polarisations. The cell is made self-consistent, without spin, with a whole 1s electron or half of one taken from that O and from the cell, in the meta-GGA r²SCAN or LAK. With that density held, the empty levels are found at four special k-points. A line's energy is its level, plus the cost in total energy of the whole hole in the same functional, plus one constant for each method, which puts crystalline ZnO's highest peak at 537.6 eV, the median of seven published spectra, which span 1.1 eV. Lines are Gaussians, 1 eV wide at half height, and there are no vibrations or excitations of a second electron. Everything is for 528 to 548 eV. The edge is where the cross-section first reaches 0.25 Mb, the mean energy is weighted by it, and a peak is a maximum that stands out by 3% of the highest. An initial-state shift is the depth of r²SCAN's 1s level with no hole, less the mean in the perfect cell. For that, the levels of the half of the atoms that lie furthest from the defect are aligned with the perfect cell's. The O is the hydroxyl's, or at a vacancy the one within 4 Å whose level the vacancy changes most, up or down. It's compared with the O at the same site of the perfect film. A film's spectrum would be the mean over all its O. The initial-state shifts aren't corrected for the charged defect's periodic images or background. In, Ga and Zn count as bonded to O within 2.65, 2.35 and 2.5 Å, and to H within 2.45, 2.2 and 2.25, and H to O within 1.3.", "film's_making": "The film is modelled by 8 cubic, periodic and stoichiometric cells of 168 atoms, with no surface and no hydrogen of their own. A learned potential cooled each from a melt, at 270 K/ps from 1,900 to 700 K, at no pressure. r²SCAN relaxed the cells to zero pressure, though a cube keeps a shear stress of about 1 GPa, and aged them: it put a vacancy (neutral, and +2) or a proton at each O, or a hydride beside each metal atom, relaxed, undid that and relaxed again, and kept any form that was over 0.04 eV lower with no O–O or metal–metal bond. A wider search can still find lower ones. A sputtered or ALD film isn't made so, and its structure may differ.", "known_errors": "At three sites in r²SCAN with a whole hole, a 3×3×3 mesh in place of the four k-points changed the cross-section by 1% on average, and moved the edge and peaks by at most 0.1 eV, though a faint peak can come or go. No larger cell was tried, and no second code has repeated a spectrum.", "lab_check": "Six measured peaks of crystalline β-Ga₂O₃, In₂O₃ and Mg(OH)₂ were compared with our nearest ones. On the scale that we had fixed beforehand, from the highest peaks of ZnO and MgO, r²SCAN's with a whole hole were 1.0 eV off on average, or 30% of the peaks' spacing, which misses our bar of 15%. That matched different peaks of MgO, so after seeing the spectra we set the scale here on ZnO alone. On it the miss is 0.5 eV (15%) with a whole hole in either functional, which is no fresh test. Half a hole does as well on the oxides, but gives no separate first peak in the hydroxide. The heights weren't checked, and we found no measured spectrum of a film like these or of a defect.", "series": "O K edges: added H atoms in amorphous InGaZnO₄ (cooled at 270 K/ps)", "cell": {"name": "cell 5, site 112", "atoms_with_no_defect": "In24 Ga24 Zn24 O96", "side_Å": 12.91, "film's_density_g/cm³": 5.75}, "charge": "+1", "hydrogen_is": "a hydroxyl", "atoms_within_4_Å_of_the_defect_or_described_below,_by_their_numbers_in_this_cell,_xyz_in_Å": "H 168: 0.00 0.00 0.00; O 74: 0.31 -0.83 0.41; Ga 34: -1.05 -2.18 0.17; O 160: 0.11 2.14 -1.25; O 112: -2.31 -0.91 -0.44; In 8: 2.36 -0.90 -0.72; O 81: -1.36 1.80 1.40; O 90: 2.46 1.12 -0.12; In 2: -0.23 0.58 2.72; Zn 66: 0.51 0.89 -2.73; Ga 38: -1.24 2.80 -0.26; Ga 39: -2.39 0.24 -2.00; O 92: 1.41 -0.86 -2.73; In 13: -3.07 0.50 1.05; O 78: -2.76 1.68 -0.91; O 116: -2.15 -0.54 2.70; O 79: -1.24 0.50 -3.32; Zn 67: 1.93 2.79 -1.21; Ga 35: 2.54 2.13 1.43; O 118: -1.04 -3.22 -1.33; O 129: 1.08 2.36 2.56; O 153: 1.20 -0.65 3.42; O 110: 0.91 -3.35 1.36; O 80: 1.98 -2.95 -1.24; Zn 62: 1.92 -2.13 2.50; O 97: -1.85 -3.14 1.55", "about_this_form": ["The perfect film here is a lower form of the cell, to which the search for this defect led."], "O": "atom 74", "is": "a hydroxyl's O", "neighbours_(and_how_many_O_each_metal_has)": "Ga at 1.93 Å (4 O), In at 2.35 Å (6 O); H at 0.975 Å", "from_the_defect_Å": 0.97, "in_the_perfect_film": "Ga at 1.86 Å (4 O), In at 2.25 Å (6 O), In at 2.32 Å (6 O)", "moved_from_there_Å": 0.28, "initial-state_shift_in_r²SCAN_eV": 1.32, "of_which_the_change_from_the_perfect_film_eV": 1.56, "absorption_in_the_perfect_film": {"cross-section_in_Mb_at_every_0.5_eV_from_528_eV": {"r²SCAN, whole hole": "0.00 0.00 0.00 0.00 0.00 0.02 0.07 0.18 0.45 0.86 1.23 1.33 1.09 0.75 0.60 0.69 0.77 0.68 0.60 0.59 0.57 0.58 0.63 0.64 0.59 0.48 0.40 0.38 0.35 0.30 0.28 0.28 0.26 0.23 0.22 0.22 0.23 0.25 0.27 0.28 0.32", "r²SCAN, half a hole": "0.00 0.00 0.00 0.00 0.02 0.05 0.11 0.22 0.44 0.73 1.02 1.22 1.25 1.02 0.88 0.92 0.92 0.85 0.80 0.73 0.73 0.77 0.82 0.83 0.73 0.60 0.55 0.51 0.43 0.38 0.36 0.34 0.29 0.26 0.25 0.24 0.27 0.28 0.29 0.32 0.36", "LAK, whole hole": "0.00 0.00 0.00 0.00 0.01 0.02 0.07 0.19 0.45 0.86 1.24 1.32 1.07 0.73 0.60 0.67 0.75 0.66 0.58 0.58 0.56 0.55 0.58 0.60 0.57 0.47 0.39 0.37 0.34 0.29 0.28 0.28 0.26 0.23 0.21 0.21 0.22 0.24 0.26 0.28 0.32"}, "peaks_in_eV_(and_Mb)": {"r²SCAN, whole hole": "533.4 (1.33), 536.0 (0.77), 539.4 (0.64)", "r²SCAN, half a hole": "533.8 (1.27), 535.8 (0.93), 539.3 (0.84)", "LAK, whole hole": "533.3 (1.33), 535.9 (0.75), 539.5 (0.60)"}, "edge_eV": {"r²SCAN, whole hole": 531.66, "r²SCAN, half a hole": 531.58, "LAK, whole hole": 531.64}, "mean_energy_eV": {"r²SCAN, whole hole": 537.66, "r²SCAN, half a hole": 537.86, "LAK, whole hole": 537.63}}, "absorption_with_the_defect": {"cross-section_in_Mb_at_every_0.5_eV_from_528_eV": {"r²SCAN, whole hole": "0.00 0.00 0.00 0.00 0.00 0.00 0.00 0.00 0.00 0.02 0.06 0.16 0.40 0.92 1.58 1.95 1.69 1.08 0.78 0.68 0.69 0.69 0.62 0.59 0.58 0.62 0.63 0.59 0.54 0.43 0.35 0.33 0.30 0.27 0.29 0.34 0.34 0.31 0.30 0.31 0.33", "r²SCAN, half a hole": "0.00 0.00 0.00 0.00 0.00 0.00 0.00 0.00 0.01 0.02 0.06 0.14 0.33 0.63 0.95 1.22 1.32 1.19 1.15 1.09 1.01 0.95 0.90 0.83 0.82 0.81 0.79 0.81 0.71 0.56 0.49 0.43 0.36 0.35 0.38 0.40 0.37 0.34 0.33 0.34 0.36", "LAK, whole hole": "0.00 0.00 0.00 0.00 0.00 0.00 0.00 0.00 0.00 0.02 0.07 0.16 0.37 0.84 1.60 2.08 1.82 1.11 0.72 0.62 0.63 0.67 0.61 0.55 0.54 0.57 0.59 0.56 0.54 0.47 0.36 0.32 0.30 0.27 0.28 0.32 0.34 0.32 0.30 0.30 0.31"}, "peaks_in_eV_(and_Mb)": {"r²SCAN, whole hole": "535.5 (1.96)", "r²SCAN, half a hole": "535.9 (1.33), 545.4 (0.40)", "LAK, whole hole": "535.6 (2.10)"}, "edge_eV": {"r²SCAN, whole hole": 533.74, "r²SCAN, half a hole": 533.82, "LAK, whole hole": 533.77}, "mean_energy_eV": {"r²SCAN, whole hole": 538.82, "r²SCAN, half a hole": 539.43, "LAK, whole hole": 538.79}}, "change_from_the_perfect_film_eV": {"edge": {"r²SCAN, whole hole": 2.07, "r²SCAN, half a hole": 2.24, "LAK, whole hole": 2.13}, "mean energy": {"r²SCAN, whole hole": 1.16, "r²SCAN, half a hole": 1.57, "LAK, whole hole": 1.16}}, "run_times": ["r²SCAN ground state, with core levels and field gradients, in VASP, 2 runs (168 to 169 atoms): 538 to 888 s each on 16 vCPUs (AMD EPYC).", "r²SCAN single point with a core hole, and its absorption at that density, in VASP, 2 runs (168 to 169 atoms): 1,931 to 2,126 s each on 16 vCPUs (AMD EPYC).", "r²SCAN single point with half a core hole, and its absorption at that density, in VASP, 2 runs (168 to 169 atoms): 1,648 to 2,615 s each on 16 vCPUs (AMD EPYC, Intel Xeon).", "LAK single point with a core hole, and its absorption at that density, in VASP, 2 runs (168 to 169 atoms): 2,300 to 3,247 s each on 16 vCPUs (AMD EPYC, Intel Xeon).", "LAK ground state, with core levels and field gradients, in VASP, 2 runs (168 to 169 atoms): 991 to 1,102 s each on 16 vCPUs (AMD EPYC)."]}